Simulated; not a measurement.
{"formula": "TaFeRuGa", "space_group": "F-43m", "property": "Pockels effect", "method": {"name": "r²SCAN perturbation theory for χ⁽²⁾, the Raman tensors, the Born charges and the vibrations at Γ, in a clamped cell at 0 K and at low optical frequency", "program": "The DFT code, with our own scripts for combining those by Veithen, Gonze and Ghosez's formula", "known_error": "The error of these figures isn't known, since our tests against measurement counted no such run."}, "notes": ["A direction in square brackets is a lattice vector's.", "The values leave out spin–orbit coupling.", "The remaining notes are on the crystal's structure and ground state.", "r²SCAN puts the magnetic metals Cr, Fe and Co too low in energy beside many of their compounds, so one that has been made can seem unstable, most of all where that element is among its competing phases.", "In an intermetallic compound, boride, carbide or silicide of a transition metal, the gap in r²SCAN can be too wide as well as too narrow."], "caution": "Some of these results are doubtful; see the notes after them.", "values": {"largest_r_pm_per_V": null, "largest_n3r_pm_per_V": null, "largest_n3r_over_the_permittivity_along_the_field_pm_per_V": null}, "structure": {"cell": {"a": 6.025}, "sites": [["Ta", "4a", 0, 0, 0], ["Fe", "4c", 0.25, 0.25, 0.25], ["Ru", "4d", 0.75, 0.75, 0.75], ["Ga", "4b", 0.5, 0.5, 0.5]], "relaxed_in": "r²SCAN", "starting_structure": "a calculated one from the Open Quantum Materials Database"}, "ground_state": {"method": "r²SCAN", "program": "dft", "energy_above_hull_meV_per_atom": 66, "magnetic_order": "none"}, "notes_on_the_results": {"notes": ["This run failed a check, so its figures are only in these notes, as calculated, and aren't given as values. In r²SCAN the gap is only 0.28 eV, under our limit of 0.3 eV, below which a response of third order may be far off. In r²SCAN the least direct gap is only 0.34 eV, under our limit of 0.7 eV, below which a response of third order depends strongly on the gap, and may not be converged.", "The electrons' response keeps r²SCAN's own gap, which is about 0.3 eV on its k-mesh, though a mesh can miss the band edges. The cell is clamped, as above its acoustic resonances, so the part that a piezoelectric strain adds is left out.", "r in pm/V, with its electrons' and its ions' parts in brackets, and x, y and z along a, b and c: r₄₁ = −0.91 (−0.71, −0.21), and symmetry gives the rest.", "The largest coefficient for any polarisation of the light and direction of the field is 1.05 pm/V, for light polarised along [111] and a field along [111]. The clamped permittivity along that field is 55.3.", "Of that coefficient, taken as positive, the electrons give +0.82 pm/V and the ions +0.24. The ions' largest parts come from the vibrations at 272 cm⁻¹ (+0.10 pm/V, with its kinetic energy 61% on Fe and 39% on Ru), 222 cm⁻¹ (+0.08 pm/V, with 53% on Ga, 27% on Ru and 18% on Fe) and 181 cm⁻¹ (+0.06 pm/V, with 53% on Ta and 30% on Ga).", "The electrons' refractive index n at low frequency is 5.632. A field E changes the refractive index n by −n³rE/2.", "The product n³r reaches 188 pm/V, for about the same light and field as r.", "The ratio of n³r to the clamped permittivity along the field reaches 3.40 pm/V, for about the same light and field as r."]}, "run_times": {"this_property": ["r²SCAN DFPT Raman tensors and χ⁽²⁾ with their ground state (4 atoms, 6×6×6 k-mesh, 13×13×13 k-mesh for the density and further k-points of its own for the field's response): 43 s on 16 vCPUs (AMD EPYC).", "r²SCAN DFPT Γ-point phonons, permittivity and Born charges with their ground state (4 atoms, 9×9×9 k-mesh, 14×14×14 k-mesh for the density and further k-points of its own for the field's response): 51 s on 4 vCPUs (AMD EPYC).", "Together these used 15 vCPU-minutes."]}}